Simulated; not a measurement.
{"formula": "Ca4SiN4", "space_group": "P2_1/c", "property": "phonon spectrum", "method": {"name": "harmonic phonons by finite displacements in r²SCAN", "program": "The DFT code for the forces and phonopy 4.13 for the interpolation, with our own scripts for the force constants and sums", "known_error": "In our tests of r²SCAN on insulators without moments, the highest optical frequency at Γ, without any longitudinal shift, was typically 1.3% from the measured one (91 crystals) and the entropy at 298 K 1.2% (62), with nine in ten within about 6 and 4%, but one soft polar mode was 30% too low."}, "notes": ["The force constants are from frozen waves at 8 distinct wavevectors, on a superlattice that is at least 11 Å across.", "The LO–TO splitting is from Born charges and ε∞ found by perturbation theory with r²SCAN.", "The optical frequencies at Γ are without the shift of the longitudinal modes.", "The sums over the modes are given whether or not the crystal survives to each temperature, and leave out anharmonicity and thermal expansion.", "An instability between the calculated wavevectors could be missed, as could a weak one to a uniform strain.", "The Debye temperature is that of a Debye spectrum with the same mean frequency, and can lie far from the usual one, which rests on the sound waves.", "The dispersion's lines are in the reciprocal axes of the conventional cell, and run from Γ up to the wave that doubles the primitive cell. A point with * is interpolated, which is least sure for the lowest branches, and can make a real mode imaginary. At ζ = 0 the longitudinal modes have their shift for that direction. Only the lowest and the highest modes are listed, and … stands for the rest.", "Wavevectors q are in the reciprocal axes of the conventional cell.", "The remaining notes are on the crystal's structure and ground state.", "The gap in r²SCAN is typically 20 to 30% too narrow, by our tests."], "caution": "The crystal's structure or ground state is in some doubt; see the notes after the results.", "values": {"has_imaginary_modes": false, "highest_frequency_cm-1": 808, "optical_frequencies_at_gamma_cm-1": [88, 92, 109, 116, 119, 124, 127, 138, 147, 149, 151, 155, 158, 162, 168, 172, 179, 180, 185, 187, 187, 192, 194, 202, 205, 216, 223, 223, 228, 229, 230, 247, 250, 251, 255, 256, 259, 265, 267, 268, 272, 272, 274, 276, 282, 283, 287, 290, 293, 296, 297, 308, 308, 311, 318, 324, 329, 329, 340, 343, 343, 356, 356, 368, 368, 369, 373, 374, 376, 399, 411, 423, 448, 478, 483, 487, 491, 510, 511, 527, 533, 540, 548, 549, 549, 555, 556, 561, 566, 621, 624, 642, 654, 688, 689, 693, 706, 725, 729, 740, 743, 750, 761, 769, 776], "highest_longitudinal_frequency_at_gamma_cm-1": 808, "frequencies_at_zone_boundary_cm-1": {"q = (0, 0, 1/2)": [52, 52, 74, 74, 99, 99, 114, 114, 126, 126, 132, 132, 145, 145, 157, 157, 162, 162, 177, 177, 181, 181, 191, 191, 196, 196, 210, 210, 221, 221, 224, 224, 231, 231, 239, 239, 253, 253, 257, 257, 262, 262, 267, 267, 278, 278, 282, 282, 291, 291, 292, 292, 303, 303, 309, 309, 320, 320, 329, 329, 338, 338, 344, 344, 366, 366, 370, 370, 373, 373, 375, 375, 415, 415, 431, 431, 480, 480, 490, 490, 511, 511, 534, 534, 540, 540, 552, 552, 556, 556, 575, 575, 634, 634, 657, 657, 692, 692, 701, 701, 733, 733, 745, 745, 759, 759, 781, 781], "q = (1/2, 0, 0)": [68, 83, 87, 87, 96, 97, 116, 120, 123, 126, 137, 144, 149, 152, 154, 154, 159, 161, 165, 174, 177, 178, 183, 192, 193, 207, 207, 216, 216, 219, 223, 231, 235, 235, 236, 238, 241, 249, 252, 256, 257, 263, 265, 270, 274, 279, 281, 282, 282, 292, 292, 293, 300, 301, 309, 313, 316, 319, 320, 324, 337, 350, 353, 359, 361, 362, 369, 373, 373, 375, 381, 382, 403, 409, 429, 438, 488, 495, 502, 504, 508, 512, 517, 524, 535, 544, 550, 553, 554, 557, 564, 578, 626, 642, 652, 666, 692, 697, 699, 699, 730, 733, 734, 746, 761, 774, 778, 779], "q = (1/2, 0, 1/2)": [71, 71, 76, 76, 100, 100, 124, 124, 130, 130, 134, 134, 145, 145, 153, 153, 158, 158, 176, 176, 183, 183, 189, 189, 195, 195, 210, 210, 214, 214, 224, 224, 236, 236, 244, 244, 251, 251, 252, 252, 259, 259, 263, 263, 277, 277, 285, 285, 285, 285, 292, 292, 304, 304, 310, 310, 317, 317, 329, 329, 338, 338, 358, 358, 366, 366, 370, 370, 375, 375, 392, 392, 401, 401, 424, 424, 489, 489, 501, 501, 513, 513, 516, 516, 542, 542, 553, 553, 562, 562, 564, 564, 622, 622, 658, 658, 688, 688, 714, 714, 728, 728, 740, 740, 757, 757, 794, 794], "q = (0, 1/2, 0)": [71, 71, 95, 95, 117, 117, 123, 123, 130, 130, 144, 144, 153, 153, 160, 160, 173, 173, 177, 177, 191, 191, 195, 195, 196, 196, 210, 210, 218, 218, 226, 226, 232, 232, 236, 236, 239, 239, 253, 253, 259, 259, 266, 266, 269, 269, 276, 276, 287, 287, 298, 298, 302, 302, 302, 302, 318, 318, 327, 327, 341, 341, 343, 343, 355, 355, 367, 367, 371, 371, 386, 386, 402, 402, 433, 433, 473, 473, 485, 485, 509, 509, 517, 517, 549, 549, 559, 559, 561, 561, 572, 572, 637, 637, 640, 640, 707, 707, 715, 715, 736, 736, 743, 743, 753, 753, 783, 783], "q = (1/2, 1/2, 0)": [77, 77, 97, 97, 114, 114, 126, 126, 135, 135, 138, 138, 160, 160, 165, 165, 171, 171, 176, 176, 184, 184, 192, 192, 196, 196, 208, 208, 217, 217, 221, 221, 232, 232, 241, 241, 247, 247, 252, 252, 265, 265, 267, 267, 269, 269, 274, 274, 288, 288, 290, 290, 296, 296, 307, 307, 317, 317, 324, 324, 340, 340, 350, 350, 356, 356, 361, 361, 372, 372, 383, 383, 408, 408, 428, 428, 472, 472, 493, 493, 510, 510, 518, 518, 545, 545, 558, 558, 561, 561, 573, 573, 634, 634, 641, 641, 705, 705, 714, 714, 735, 735, 742, 742, 752, 752, 784, 784], "q = (1/2, 1/2, 1/2)": [87, 87, 89, 89, 119, 119, 123, 123, 141, 141, 144, 144, 150, 150, 156, 156, 168, 168, 173, 173, 189, 189, 195, 195, 203, 203, 206, 206, 221, 221, 222, 222, 234, 234, 236, 236, 246, 246, 254, 254, 256, 256, 264, 264, 270, 270, 276, 276, 280, 280, 291, 291, 311, 311, 312, 312, 320, 320, 321, 321, 340, 340, 345, 345, 355, 355, 362, 362, 378, 378, 380, 380, 410, 410, 425, 425, 472, 472, 482, 482, 515, 515, 518, 518, 549, 549, 557, 557, 564, 564, 565, 565, 634, 634, 645, 645, 708, 708, 712, 712, 732, 732, 742, 742, 756, 756, 784, 784], "q = (0, 1/2, 1/2)": [94, 94, 100, 100, 106, 106, 118, 118, 135, 135, 138, 138, 155, 155, 160, 160, 174, 174, 174, 174, 187, 187, 192, 192, 202, 202, 210, 210, 217, 217, 227, 227, 232, 232, 238, 238, 239, 239, 253, 253, 257, 257, 270, 270, 272, 272, 276, 276, 280, 280, 294, 294, 301, 301, 306, 306, 319, 319, 330, 330, 336, 336, 344, 344, 358, 358, 367, 367, 376, 376, 379, 379, 404, 404, 432, 432, 472, 472, 480, 480, 508, 508, 521, 521, 553, 553, 558, 558, 561, 561, 571, 571, 636, 636, 637, 637, 706, 706, 719, 719, 736, 736, 741, 741, 756, 756, 778, 778]}, "dispersion_cm-1": {"(ζ, 0, 0)": {"ζ = 0": [0, 0, 0, 88, 92, 109, 116, 119, 125, 127, 138, 147, 149, 151, 155, 158, 168, "…", 743, 761, 769, 776, 779], "ζ = 1/4*": [42, 50, 75, 83, 88, 115, 120, 120, 125, 131, 132, 136, 143, 146, 151, "…", 745, 761, 772, 777, 779], "ζ = 1/2": [68, 83, 87, 87, 96, 97, 116, 120, 123, 126, 137, 144, 149, 152, 154, "…", 746, 761, 774, 778, 779]}, "(0, ζ, 0)": {"ζ = 0": [0, 0, 0, 88, 93, 109, 116, 119, 124, 127, 138, 147, 149, 151, 155, 159, 162, "…", 750, 761, 761, 776, 801], "ζ = 1/4*": [38, 65, 88, 96, 106, 107, 121, 124, 125, 126, 135, 142, 148, 149, 156, "…", 750, 751, 760, 772, 796], "ζ = 1/2": [71, 71, 95, 95, 117, 117, 123, 123, 130, 130, 144, 144, 153, 153, 160, 160, 173, 173, 177, 177, 191, 191, 195, 195, 197, 197, 210, 210, 218, 218, "…", 715, 715, 736, 736, 743, 743, 753, 753, 783, 783]}, "(0, 0, ζ)": {"ζ = 0": [0, 0, 0, 90, 92, 109, 116, 119, 124, 127, 138, 148, 149, 151, 155, 158, 162, "…", 743, 761, 769, 776, 777], "ζ = 1/4*": [26, 38, 60, 76, 94, 103, 107, 121, 124, 131, 133, 144, 147, 150, 151, "…", 745, 760, 764, 779, 780], "ζ = 1/2": [52, 52, 74, 74, 99, 99, 114, 114, 126, 126, 132, 132, 145, 145, 157, 157, 162, 162, 177, 177, 181, 181, 191, 191, 196, 196, 210, 210, 221, 221, "…", 701, 701, 733, 733, 745, 745, 759, 759, 781, 781]}}, "density_of_states": {"bin_width_cm-1": 50, "percent_of_modes": [0, 4, 8, 11, 12, 14, 9, 8, 4, 4, 6, 6, 3, 2, 6, 4, 0]}, "mean_frequency_cm-1": 359, "mean_frequency_by_element_cm-1": {"Ca": 223, "Si": 482, "N": 464}, "debye_temperature_of_the_mean_frequency_K": 688, "widest_gap_cm-1": 34, "branch_groups": [{"branches": 76, "range_cm-1": [0, 450], "kinetic_energy_percent": {"Ca": 62, "N": 31}}, {"branches": 16, "range_cm-1": [469, 587], "kinetic_energy_percent": {"N": 82, "Si": 15}}, {"branches": 4, "range_cm-1": [621, 674], "kinetic_energy_percent": {"N": 68, "Si": 30}}, {"branches": 12, "range_cm-1": [688, 808], "kinetic_energy_percent": {"N": 73, "Si": 26}}], "zero_point_energy_meV_per_atom": 66.7, "vibrational_free_energy_meV_per_atom": {"50 K": 67, "100 K": 65, "200 K": 57, "298 K": 42, "600 K": -42, "1000 K": -209}, "vibrational_entropy_J_per_K_mol_atoms": {"50 K": 0.8, "100 K": 3.9, "200 K": 11.8, "298 K": 18.7, "600 K": 33.7, "1000 K": 45.8}, "isochoric_heat_capacity_J_per_K_mol_atoms": {"50 K": 2.2, "100 K": 7.5, "200 K": 15.2, "298 K": 19.1, "600 K": 23.1, "1000 K": 24.3}, "isochoric_specific_heat_at_298_K_J_per_g_K": 0.704, "mean_on_site_force_constant_N_per_m": {"Ca": 136, "Si": 457, "N": 205}, "rms_displacement_along_one_axis_at_298_K_Å": {"Ca": 0.084, "Si": 0.065, "N": 0.083}, "rms_displacement_along_one_axis_at_0_K_Å": {"Ca": 0.048, "Si": 0.042, "N": 0.058}, "rms_displacement_by_axis_at_298_K_Å": {"Ca": {"a": 0.089, "b": 0.081, "c": 0.086}, "Si": {"a": 0.062, "b": 0.067, "c": 0.068}, "N": {"a": 0.086, "b": 0.08, "c": 0.088}}}, "structure": {"cell": {"a": 9.138, "b": 5.958, "c": 10.952, "beta": 116.29}, "sites": [["Ca", "4e", 0.0459, 0.0805, 0.3787], ["Ca", "4e", 0.149, 0.0776, 0.154], ["Ca", "4e", 0.3548, 0.6514, 0.2317], ["Ca", "4e", 0.4194, 0.244, 0.4563], ["Si", "4e", 0.233, 0.6464, 0.4516], ["N", "4e", 0.0941, 0.7458, 0.5114], ["N", "4e", 0.1626, 0.0684, 0.8256], ["N", "4e", 0.3001, 0.621, 0.8885], ["N", "4e", 0.3984, 0.5306, 0.6047]], "relaxed_in": "r²SCAN", "starting_structure": "a measured one from the Crystallography Open Database"}, "ground_state": {"method": "r²SCAN", "program": "dft", "energy_above_hull_meV_per_atom": 0, "magnetic_order": "none"}, "notes_on_the_results": {"notes": ["The zone's boundary is listed only where a wave doubles the cell. The softest mode there has 65% of its kinetic energy on Ca, 24% on N and 12% on Si, and moves the atoms mostly along b.", "The remaining notes are on the crystal's structure and ground state.", "Learned potentials relaxed some other structures of this formula and put them higher, and DFT didn't calculate them, so one may still be lower."]}, "run_times": {"this_property": ["r²SCAN single point, 246 runs: from 20 s (36 atoms, 64 k-points) to 96 s (72 atoms, 32 k-points) on 16 vCPUs (AMD EPYC), summing to 3.4 h.", "r²SCAN DFPT permittivity and Born charges with their ground state (36 atoms, 36 k-points, further k-points of its own for the field's response): 74 s on 16 vCPUs (AMD EPYC).", "phonopy, phonon spectrum and thermal properties from given force constants (36 atoms): 9 s on 4 vCPUs (AMD EPYC).", "phonopy, phonon density of states from given force constants (36 atoms): 3 s on 4 vCPUs (AMD EPYC).", "phonopy, phonon dispersion from given force constants (36 atoms): 2 s on 4 vCPUs (AMD EPYC).", "Together these used 54 vCPU-hours."]}}